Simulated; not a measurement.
{"formula": "CuHg2GaS4", "space_group": "I-4", "property": "self-trapping of a carrier as a small polaron", "of": {"carrier": "hole"}, "method": {"name": "r²SCAN supercell at one k-point, searched from several distortions in PBEsol, with the carrier's self-interaction avoided by taking its energy from an orbital of the distorted, neutral cell and its forces from a run with a twentieth of it", "program": "VASP 6.6.1, with our DFT code for the permittivities", "known_error": "In 34 cases in oxides and halides, of which only three were free holes, it agreed with measurement on whether a carrier traps itself."}, "notes": ["A starting distortion around a single atom was calculated for Cu and S, and for no other element.", "Only a few of the crystal's bonds and sites were distorted, so a trap elsewhere isn't ruled out.", "The values leave out spin–orbit coupling.", "The remaining notes are on the crystal's structure and ground state.", "r²SCAN puts Cu's and Ag's filled d levels too high, so such a compound's gap is typically 0.6 to 1.1 eV too narrow, and can close."], "structure": {"cell": {"a": 5.661, "c": 10.972}, "sites": [["Cu", "2a", 0, 0, 0], ["Hg", "2b", 0, 0, 0.5], ["Hg", "2c", 0, 0.5, 0.25], ["Ga", "2d", 0, 0.5, 0.75], ["S", "8g", 0.2075, 0.2506, 0.8758]], "relaxed_in": "r²SCAN", "starting_structure": "a calculated one from the Alexandria database"}, "values": {"trapping_energy_eV": 0.0}, "ground_state": {"method": "r²SCAN", "program": "our DFT code", "energy_above_hull_meV_per_atom": 17, "magnetic_order": "none"}, "notes_on_the_results": {"notes": ["The supercell has 48 atoms, and its images lie 10.5 Å apart. In that cell, at one mean-value k-point, away from Γ, VASP relaxed five starting distortions with PBEsol, in which none bound the hole, and then the likeliest of them with r²SCAN. In r²SCAN, at that k-point, the undistorted cell's highest filled orbital is 56% on Cu, 35% on S and 6% on Hg, counting only what lies within spheres about the atoms.", "No self-trapped hole was found. From the likeliest starting structure it spread too far to count as localised in both functionals, even when the forces that it exerts on the atoms were artificially increased. So the trapping energy is given as 0. A large polaron, wider than the cell, isn't ruled out."]}, "run_times": {"this_property": ["Our DFT code, r²SCAN single point (8 atoms, 4×4×4 k-mesh): 7 s on 4 vCPUs (AMD EPYC).", "Our DFT code, r²SCAN DFPT permittivity and Born charges with their ground state (8 atoms, 4×4×4 k-mesh): 1.9 min on 16 vCPUs (AMD EPYC).", "Our DFT code, r²SCAN DFPT Γ-point phonons with their ground state (8 atoms, 4×4×4 k-mesh): 7.2 min on 16 vCPUs (AMD EPYC)."]}}